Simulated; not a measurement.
{"formula": "SrMg11Rh", "space_group": "C2/m", "property": "optical response and colour of a metal", "method": {"name": "r²SCAN", "program": "dft", "known_error": "In our tests on 21 metals, its reflectance near 633 nm missed the measured one by 4 percentage points in the median, but by 19 to 28 in copper, TiN and AuAl₂, and in an earlier test by 38 in VN."}, "notes": ["The spectrum is that of independent particles, without local fields or spin–orbit coupling. The free electrons' damping isn't calculated, but taken as 0.1 eV. The transitions between bands are smeared by 0.1 eV, and their lifetimes, which would smooth peaks and dips, are left out.", "A reflectance is a flat surface's at normal incidence, and the colour is that of its mirror reflection in daylight. They and ε are means over polarisations. The film is free-standing and has that mean ε, and the sunlight is AM1.5G. The sphere is far smaller than the wavelength, and a value for a range is a mean over photon energy.", "The lowest plasmon is taken as the first energy at which ε₁ rises through zero with an ε₂ under 2, or under 5 if that zero is sharp. The strongest peak of energy loss can lie far higher. Over 8 eV ε₁ often grazes zero, so the plasmon can be many eV wide, and another zero could have counted. Its energy hasn't been tested against measurement."], "structure": {"cell": {"a": 5.741, "b": 14.321, "c": 7.8, "beta": 110.7}, "sites": [["Sr", "2a", 0, 0, 0], ["Mg", "2c", 0, 0, 0.5], ["Mg", "4e", 0.25, 0.25, 0], ["Mg", "8j", 0.0967, 0.3951, 0.2306], ["Mg", "8j", 0.1983, 0.1684, 0.364], ["Rh", "2d", 0, 0.5, 0.5]], "relaxed_in": "r²SCAN", "starting_structure": "a calculated one from the Alexandria database"}, "values": {"unscreened_plasma_energy_of_free_electrons_eV": 4.06, "least_unscreened_plasma_energy_over_polarisations_eV": 3.64, "polarisation_of_plasmon_and_onset": "in the direction in which the crystal conducts best", "lowest_plasmon_eV": 10.63, "interband_onset_eV": null, "reflectance_percent": {"450 nm": 73, "550 nm": 71, "633 nm": 74, "650 nm": 74}, "permittivity_at_633_nm": {"ε1": -15, "ε2": 14}, "interband_ε2": {"0.5 eV": 136, "0.75 eV": 73, "1 eV": 40, "1.25 eV": 27, "1.5 eV": 22, "2 eV": 14, "3 eV": 6.7, "5 eV": 1.8}, "plasmonic_quality_−ε1/ε2_at_633_nm": 1.1, "colour_CIELAB": {"L*": 88, "a*": 1, "b*": -1, "C*": 1}, "sunlight_absorbed_by_an_opaque_piece_percent": 23, "daylight_through_a_10_nm_film_percent": 27, "width_of_hyperbolic_range_eV": 0.0, "absorption_of_a_small_sphere_in_water_um2_per_um3": {"400 to 700 nm": 16, "700 to 1350 nm": 3.2}, "mean_interband_ε2_from_800_to_2500_nm": 52}, "ground_state": {"method": "r²SCAN", "program": "dft", "energy_above_hull_meV_per_atom": 42, "magnetic_order": "none"}, "notes_on_the_results": {"notes": ["The free electrons' plasma energy is 4.06 eV (4.4 at 23° from c, 4.1 at 43° from a and 3.6 along b). The plasmon is given for light polarised in the direction in which the crystal conducts best. With the transitions between bands, the lowest plasmon lies at 10.63 eV, where that polarisation's ε₁ rises through zero and ε₂, with the free electrons' part, is 0.32.", "For light polarised in the direction in which the crystal conducts best, the ε₂ of the transitions between bands is already over 1 at 0.3 eV, the lowest energy that is looked at, so no onset is given. A clear window, in which it stays under 1 just above the plasmon, is looked for only where the plasmon lies under 5 eV.", "At 633 nm, depending on the polarisation, the reflectance runs from 73 to 75%, a contrast of 2 points.", "The absorption of a small sphere of it in water has no strong, clear peak between 0.5 and 5 eV, but rises to 295 μm² per μm³ by 5 eV. The sphere's plasmon needs ε₁ near −3.5 and a small ε₂."]}, "run_times": {"this_property": ["r²SCAN single point with independent-particle optics (13 atoms, 240 k-points, 164 bands, k·p interpolation between the k-points): 64 s on 16 vCPUs (AMD EPYC)."]}}